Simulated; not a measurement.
{"formula": "ScCrTaO6", "space_group": "P4_2nm", "property": "magnetic ground state among collinear orders", "method": {"name": "r²SCAN+U (U = 1 eV on Cr)", "program": "dft", "known_error": "On oxides and halides with a U in our tests, it told rightly whether a magnet has a net moment or is an antiferromagnet in 158 of 184, missed measured ordered moments by 0.3 μB on average, and gave an order to 10 of 11 that really have none. Its competing phases and elements may have used any of our builds. Put on one zero, their energies agreed within 0.13 meV per atom in nine of ten, but about one magnetic run in fifty ended in another state."}, "notes": ["The moments are spins alone, and a site's is that within a sphere whose radius is about 0.4 of its atom's shortest bond.", "A label such as O3 counts that element's sites, in the structure's order.", "The values with spin–orbit coupling rest on a further run, with no atom moved and the spins started along c. All the others leave it out."], "caution": "Some of these results are doubtful; see the notes after them.", "values": {"magnetic_order": "ferromagnetic", "kind_of_order_is_decided_in_this_method": true, "net_moment_μB_per_formula_unit": 2.0, "magnetisation_T": 0.23, "site_moments_μB": {"Cr": 1.78, "O3": -0.06}, "with_spin_orbit": {"sizes_of_spin_moments_μB": {"Cr": 1.78}, "net_spin_moment_μB_per_formula_unit": 2.0}, "without_it_on_the_same_k_points": {"sizes_of_spin_moments_μB": {"Cr": 1.78}, "net_spin_moment_μB_per_formula_unit": 2.0}, "list_of_orders": [{"order": "parallel spins", "energy_meV_per_magnetic_atom": 0}, {"order": "spins opposed in none of the Cr–Cr pairs at 4.65 Å and half at 5.65 Å", "energy_meV_per_magnetic_atom": 2.2}, {"order": "spins opposed in 1/4 of the Cr–Cr pairs at 4.65 Å and 1/4 at 5.65 Å", "energy_meV_per_magnetic_atom": 3.8}, {"order": "spins opposed in none of the Cr–Cr pairs at 4.65 Å and all at 5.65 Å", "energy_meV_per_magnetic_atom": 4.4}, {"order": "spins opposed in all of the Cr–Cr pairs at 4.65 Å and half at 5.65 Å", "energy_meV_per_magnetic_atom": 9.0}]}, "structure": {"cell": {"a": 4.648, "c": 9.184}, "sites": [["Sc", "2a", 0, 0, 0], ["Cr", "2a", 0, 0, 0.3294], ["Ta", "2a", 0, 0, 0.662], ["O", "4c", 0.1865, 0.1865, 0.4927], ["O", "4c", 0.2002, 0.2002, 0.1752], ["O", "4c", 0.2104, 0.2104, 0.8201]], "relaxed_in": "r²SCAN+U (U = 1 eV on Cr)", "starting_structure": "a calculated one from the Alexandria database"}, "ground_state": {"method": "r²SCAN+U", "program": "dft", "energy_above_hull_meV_per_atom": 84}, "notes_on_the_results": {"notes": ["By their coarse meshes of k-points, the list's energies can be several meV off.", "This is the lowest state found from 14 collinear starts. The list's distances and energies, per Cr, are from rougher runs with fewer k-points, on the structure relaxed from parallel spins. With the full k-points, and relaxed only where that promised a gain, the best other state of short period (spins opposed in none of the pairs at 4.65 Å and all at 5.65 Å) lies 4.4 meV per Cr higher. An order that turns over less often, as with two layers up and two down, or unevenly, as with one spin in four, lies closer to parallel spins, at +2.2 meV per Cr with the full k-points, but isn't counted as the best other state. At least one more order whose period is longer than the shortest in its direction lies closer too, and isn't counted either. The list leaves out further states, from +6.4 up.", "The electrons with a U may settle in several states, and this is the lowest that a search found in this cell.", "In our tests on oxides of tetravalent or pentavalent Cr, so narrow a gap in r²SCAN with a U was typically a quarter of HSE06's. So it may be several times too narrow, though the only one that we could set against measurement was too wide."]}}